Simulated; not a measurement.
{"formula": "SbSBr", "space_group": "Pnma", "property": "relaxed structure and ground state", "method": {"name": "r²SCANh", "program": "dft", "in_general": "The crystal is relaxed with density functional theory in a plane-wave PAW code, using r²SCANh, a hybrid of r²SCAN with a tenth of exact exchange, with spin. DFT starts from a learned potential's guess (PET-MAD or PET-OMat) where that lies near the starting structure, and from the starting structure too where the guess goes far. A few collinear magnetic orders are tried wherever a moment survives, and the relaxation keeps the starting symmetry unless such an order lowers it. All this is at 0 K, for perfectly ordered crystals, without zero-point energy, spin–orbit coupling, a Hubbard U or long-range dispersion forces. Here r²SCAN relaxes each crystal first and searches its magnetic orders. r²SCANh then relaxes it again on a coarser k-mesh, and its energy is corrected to the usual mesh by the change that r²SCAN shows between the two. That leaves an error of about 2 meV per atom in an insulator, and up to 20 in a metal. Where both functionals give a crystal no moments and a gap of over 0.15 eV, and r²SCAN shows that the coarser mesh displaces its structure, that is corrected in the same way."}, "structure": {"cell": {"a": 8.515, "b": 3.965, "c": 10.045}, "sites": [["Sb", "4c", 0.1108, 0.25, 0.1322], ["S", "4c", 0.3412, 0.25, 0.4585], ["Br", "4c", 0.0189, 0.25, 0.6849]], "relaxed_in": "r²SCANh", "starting_structure": "a measured one from the Crystallography Open Database", "before_relaxation": {"space_group": "Pnma", "cell": {"a": 8.178, "b": 3.934, "c": 9.7}, "sites": [["Sb", "4c", 0.1231, 0.25, 0.1321], ["S", "4c", 0.337, 0.25, 0.4518], ["Br", "4c", 0.0132, 0.25, 0.6768]]}}, "values": {"volume_Å3_per_atom": 28.26, "density_g_per_cm3": 4.58, "formation_energy_eV_per_atom": -0.506, "band_gap_eV": 2.56, "least_direct_gap_eV": 2.65, "magnetic_order": "none"}, "measured": ["Measured at an unlisted temperature: a = 8.178 Å, b = 3.934 Å and c = 9.700 Å (Inushima, Journal of Physics and Chemistry of Solids 60, 587, 1999; COD 1521208). The relaxed volume is 8.7% larger. In the measured cell, the relaxed fractional coordinates put every atom within 0.11 Å of its measured place."], "notes_on_the_results": {"notes": ["Relaxed SbSBr: space group Pnma, 12 atoms in the primitive cell, 28.26 Å³ per atom, 4.58 g/cm³", "Neighbours: Sb has 3 S (1 at 2.47 and 2 at 2.67 Å) and 2 Br at 2.92 Å. S has 3 Sb (1 at 2.47 and 2 at 2.67 Å). Br has 2 Sb at 2.92 Å (86° apart). The shortest Sb–Sb distance is 3.81 Å.", "The strongest bonds, judged by their lengths, form chains, and the shortest contact between those is S–Br at 3.56 Å.", "Formation energy: −0.506 eV per atom, from rhombohedral Sb (space group R-3m), orthorhombic S₈ (space group Fddd) and solid Br₂ (space group Cmce).", "Magnetism: no moments.", "r²SCAN had relaxed the crystal to 28.33 Å³ per atom.", "Band gap (r²SCANh): 2.56 eV, indirect, from a point near k = (0, 0.24, 0) to a point near k = (0.25, 0, 0.33). The least direct gap is 2.65 eV, at a point near k = (0.25, 0, 0.33). On this structure r²SCAN's gap is 2.07 eV, and its least direct gap is 2.14 eV. Here k is in the reciprocal axes of the conventional cell."]}, "run_times": {"this_calculation": ["r²SCAN single point, 3 runs (12 atoms): from 10 s (36 k-points, spin-polarised) to 55 s (120 k-points) on 4 vCPUs, summing to 92 s.", "r²SCAN relaxation (12 atoms, 36 k-points, 8 steps): 9 s on 4 vCPUs (AMD EPYC).", "r²SCAN relaxation (12 atoms, 120 k-points, 2 steps): 13 s on 16 vCPUs (AMD EPYC).", "r²SCANh relaxation (12 atoms, 20 k-points, 6 steps): 42 s on 16 vCPUs (Intel Xeon).", "r²SCAN single point with band energies (12 atoms, 36 k-points, bands at 69 k-points): 12 s on 16 vCPUs (Intel Xeon).", "r²SCAN single point with band energies, 2 runs (12 atoms, 36 k-points): 16 s (bands at 7 k-points) and 59 s (bands at 28 k-points) on 4 vCPUs (Intel Xeon).", "r²SCANh single point with band energies (12 atoms, 32 k-points, bands at 3 k-points): 51 s on 16 vCPUs (Intel Xeon).", "Together these used 43 vCPU-minutes."]}}